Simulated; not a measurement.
{"material": "amorphous SiO₂/largely crystalline HfO₂ with an oxide layer of 75% Tc and 25% Ge", "family": "dipole layers between amorphous silica and largely crystalline hafnia", "design": {"dopant": "Ge", "codopant": "Tc", "share": 75}, "added_cations_1e14_per_cm2": {"Ge": 1.81, "Tc": 5.44}, "method": "Learned potentials made this structure. NEP89 quenched the two films, and PET-MAD relaxed them, and then, with every mass set to 25 u, melted the middle of the stack at 5000 K, held it at 3200 K for 4.5 ps, cooled it to 1400 K in 9 ps and then to 100 K, and relaxed it. r²SCAN at 500 eV (PAW, Γ point, dipole correction) then relaxed it for up to 12 steps, towards 0.12 eV/Å. Atoms tagged 0 stayed where the potentials put them, and those tagged 2 moved as one body. The undoped stacks' and crystalline oxides' values were calculated beforehand in the DFT code, with the same PAW files. A threshold shift is the vacuum step of a blank, which is the same stack with a layer of HfO₂, less this stack's. In trials with Tc alone, no chain of bonds joined the silica to the hafnia in 8 of 11 cells. The shift of such a cell is that of two separate faces with the oxide between them, and not of a bonded gate stack.", "check_against_measurements": "This method missed its check: for six elements, differences between mean shifts were 0.32 V off, where 0.25 was allowed and predicting no change gives 0.44. That supports a large change's direction, and not its size. The other quantities are unchecked. No measured shift was compared for Ge. No measured shift was compared for Tc.", "limits": "There is no silicon channel, gate metal or fixed charge, and the layer was put at the interface by hand. The potentials have no explicit long-range electrostatics. PET-MAD's energies favour large dipoles more than r²SCAN's do, so it probably exaggerates differences between layers. The slab's free faces can set its gap. The melt's height is fixed by an assumed volume for each oxide, which the added thickness mostly repeats.", "note": "This is one small glass. Its step scatters from glass to glass by 0.6 to 1.2 V, depending on the layer, so only the mean of many is a prediction. A state's shares are as the DFT code divides it among the atoms, and another division would give other shares.", "zero_of_the_shifts": "The blank only adds HfO₂ to HfO₂, which should shift nothing, yet its vacuum step lies 0.26 ± 0.05 V from that of the stack with no layer, for an unknown cause. So the zero of these shifts is unsure by about that much, and those from the blank were mostly more negative than the measured ones.", "r2SCAN": {"vacuum_step_hafnia_less_silica_eV": -2.97, "slab_gap_eV": 1.26, "highest_filled_state_shares": {"Si": 0.04, "O": 0.96, "Hf": 0.0, "Tc": 0.0, "Ge": 0.0}, "lowest_empty_state_shares": {"Si": 0.0, "O": 0.5, "Hf": 0.03, "Tc": 0.47, "Ge": 0.0}, "threshold_shift_V": 1.566, "largest_force_left_eV_per_angstrom": 1.498, "dopants": {"Ge": {"effective_coordination_number": 4.39, "oxygen_bond_angstrom": 1.786, "share_of_its_oxygens_on_Si": 0.0, "share_of_its_oxygens_on_Hf": 0.78}, "Tc": {"effective_coordination_number": 3.87, "oxygen_bond_angstrom": 1.713, "share_of_its_oxygens_on_Si": 0.0, "share_of_its_oxygens_on_Hf": 0.33}}, "Si_O_Si_bridges": 48, "oxygens_on_one_Si": 0, "O_O_bonds": 0}, "structure_from_the_learned_potentials": {"cell_angstrom": [10.5, 10.5, 31.0], "elements": "Si O Si O O Si Si O Si O O O O Si O Si O O O O Si O Si O O Si Si Si O O O O Si O O Si O O O Si O O O Si O Si O O O O O O O Si Si O O O O O O O Si Si Si O Si O O Si O O O Hf O O O Hf Hf O Hf O O O O O O O O O O Hf O O O Hf O O O Hf O O O O O Hf O O O Hf O Hf O Hf Hf O Hf O O O O O Hf Hf O Hf Hf O O O Hf O Hf Hf O O Hf O O O Hf O Hf Hf O O O O Tc Ge O Ge O O O O Tc Tc O O O O O Tc Tc O O O O O O Tc O O O O O", "tags": "000011000110111111111010000111101010110101001101010011001110000000001100122111212212122122211111112122112221221221221211122211112212211221222111111111111111111111111111111111111", "positions_angstrom": [[4.75, 7.036, 8.376], [2.42, 5.132, 5.63], [0.911, 1.338, 5.895], [9.968, 1.146, 5.126], [8.302, 0.618, 11.708], [7.339, 5.636, 9.042], [4.015, 5.354, 6.008], [6.361, 6.863, 8.586], [9.177, 10.267, 5.559], [10.272, 8.117, 9.634], [5.636, 0.635, 11.575], [8.077, 5.046, 7.729], [1.953, 3.855, 12.214], [4.236, 0.691, 10.749], [6.353, 4.638, 9.871], [0.146, 8.219, 11.232], [3.098, 4.458, 9.975], [9.637, 7.205, 12.029], [4.534, 0.774, 9.147], [2.164, 8.816, 8.99], [1.73, 4.672, 9.134], [4.184, 5.686, 7.617], [2.935, 8.45, 10.368], [8.884, 2.545, 7.841], [4.571, 6.675, 5.22], [6.017, 2.934, 5.983], [1.333, 4.062, 6.224], [7.009, 1.354, 11.114], [1.758, 7.822, 11.343], [7.324, 5.44, 12.202], [3.476, 9.804, 11.064], [9.097, 10.41, 7.199], [0.462, 3.587, 11.58], [2.568, 8.235, 5.239], [3.45, 2.043, 11.149], [8.727, 3.839, 6.868], [0.01, 9.771, 11.71], [7.046, 1.255, 9.479], [7.56, 3.459, 5.778], [8.838, 5.817, 11.639], [10.188, 4.301, 6.231], [7.03, 2.878, 11.625], [1.618, 2.688, 5.389], [0.97, 7.788, 8.592], [1.398, 6.229, 8.799], [9.848, 0.671, 11.226], [4.386, 8.223, 7.316], [0.063, 2.017, 11.794], [6.209, 0.022, 7.235], [9.863, 0.744, 9.613], [0.701, 8.116, 7.057], [10.209, 9.089, 5.039], [0.552, 3.946, 9.988], [3.353, 3.657, 11.376], [6.171, 10.5, 5.605], [0.667, 1.459, 7.495], [8.57, 5.98, 10.039], [4.767, 4.243, 11.956], [4.107, 7.418, 9.848], [5.818, 1.536, 5.144], [7.659, 10.104, 5.029], [1.819, 3.884, 7.746], [4.148, 8.184, 5.693], [5.887, 1.155, 8.345], [1.2, 8.951, 5.753], [4.926, 4.071, 5.591], [9.696, 1.158, 8.085], [5.078, 9.391, 5.104], [9.807, 4.592, 12.116], [6.332, 4.333, 11.481], [1.77, 10.483, 5.765], [5.759, 2.565, 7.554], [0.544, 5.909, 20.661], [4.25, 2.442, 25.546], [0.25, 9.445, 23.958], [7.867, 5.812, 20.856], [1.505, 5.365, 16.727], [5.676, 9.6, 21.843], [6.916, 7.692, 24.444], [3.935, 8.059, 17.937], [4.253, 5.94, 25.545], [3.107, 0.692, 25.968], [1.514, 0.635, 22.366], [5.549, 7.69, 25.916], [6.716, 3.938, 22.313], [0.252, 5.944, 23.958], [5.501, 9.444, 23.96], [7.943, 0.501, 17.702], [0.297, 4.191, 25.913], [8.026, 2.442, 24.155], [8.029, 5.942, 24.153], [2.455, 6.001, 21.665], [2.716, 6.468, 19.642], [9.376, 7.906, 21.92], [2.938, 0.358, 18.442], [5.872, 5.927, 21.772], [1.601, 4.262, 22.402], [5.683, 6.69, 19.726], [8.357, 4.192, 25.966], [9.626, 5.976, 21.966], [5.498, 2.443, 23.959], [3.108, 7.693, 25.967], [6.385, 3.32, 14.301], [8.241, 2.828, 16.505], [0.247, 2.441, 23.955], [9.502, 2.441, 25.543], [3.106, 4.192, 25.971], [4.069, 1.856, 14.28], [5.548, 4.191, 25.915], [9.505, 9.441, 25.546], [1.111, 7.821, 17.559], [9.501, 5.941, 25.543], [0.3, 0.693, 25.915], [8.056, 2.302, 21.465], [1.665, 4.192, 24.442], [2.778, 9.443, 24.156], [2.713, 0.361, 20.571], [5.501, 5.941, 23.958], [6.999, 9.808, 20.178], [0.451, 4.021, 18.714], [9.523, 3.668, 21.776], [8.359, 0.694, 25.97], [4.252, 9.442, 25.545], [6.915, 0.692, 24.445], [6.586, 7.786, 22.363], [0.019, 9.527, 21.84], [6.865, 2.594, 18.254], [10.065, 7.212, 15.209], [2.776, 2.443, 24.157], [2.779, 5.941, 24.156], [4.806, 2.639, 21.815], [5.548, 0.694, 25.917], [1.665, 0.691, 24.441], [0.812, 6.018, 18.572], [5.497, 2.256, 16.822], [8.027, 9.442, 24.162], [1.667, 7.692, 24.442], [6.8, 0.79, 22.333], [8.358, 7.689, 25.97], [0.299, 7.693, 25.914], [6.914, 4.192, 24.442], [2.305, 7.495, 14.945], [7.56, 6.174, 18.908], [0.78, 2.498, 21.825], [0.034, 1.502, 17.279], [4.257, 4.629, 21.699], [9.137, 0.762, 14.821], [9.405, 6.374, 18.428], [0.932, 8.026, 15.77], [4.119, 7.548, 19.769], [4.165, 7.204, 21.633], [10.39, 2.431, 18.8], [6.982, 4.489, 18.2], [2.933, 2.408, 21.031], [4.306, 9.295, 20.194], [5.609, 10.273, 17.831], [4.012, 9.796, 17.558], [2.961, 4.366, 16.438], [2.58, 2.736, 16.692], [4.271, 0.562, 21.937], [9.487, 9.378, 19.258], [8.675, 2.366, 19.402], [10.5, 3.097, 14.868], [5.576, 2.019, 14.998], [9.613, 2.025, 15.789], [4.16, 4.829, 17.549], [6.451, 0.612, 14.7], [1.555, 7.596, 22.433], [6.143, 2.389, 20.191], [1.39, 9.406, 20.477], [7.396, 8.13, 17.949], [7.91, 9.609, 18.713], [3.71, 9.966, 15.932], [0.825, 1.579, 19.967], [9.486, 0.904, 21.771], [0.751, 9.684, 15.482], [3.547, 4.564, 14.874]]}, "structure_after_r2SCAN": {"cell_angstrom": [10.5, 10.5, 31.0], "elements": "Si O Si O O Si Si O Si O O O O Si O Si O O O O Si O Si O O Si Si Si O O O O Si O O Si O O O Si O O O Si O Si O O O O O O O Si Si O O O O O O O Si Si Si O Si O O Si O O O Hf O O O Hf Hf O Hf O O O O O O O O O O Hf O O O Hf O O O Hf O O O O O Hf O O O Hf O Hf O Hf Hf O Hf O O O O O Hf Hf O Hf Hf O O O Hf O Hf Hf O O Hf O O O Hf O Hf Hf O O O O Tc Ge O Ge O O O O Tc Tc O O O O O Tc Tc O O O O O O Tc O O O O O", "tags": "000011000110111111111010000111101010110101001101010011001110000000001100122111212212122122211111112122112221221221221211122211112212211221222111111111111111111111111111111111111", "positions_angstrom": [[4.75, 7.036, 8.376], [2.42, 5.132, 5.63], [0.911, 1.338, 5.895], [9.968, 1.146, 5.126], [8.302, 0.641, 11.723], [7.338, 5.636, 9.035], [4.015, 5.354, 6.008], [6.361, 6.863, 8.586], [9.177, 10.267, 5.559], [10.273, 8.108, 9.639], [5.64, 0.636, 11.583], [8.077, 5.046, 7.729], [1.952, 3.867, 12.211], [4.241, 0.695, 10.752], [6.351, 4.644, 9.87], [0.145, 8.218, 11.232], [3.106, 4.447, 9.972], [9.642, 7.195, 12.034], [4.535, 0.786, 9.155], [2.154, 8.826, 8.998], [1.741, 4.676, 9.128], [4.184, 5.686, 7.617], [2.933, 8.456, 10.366], [8.884, 2.545, 7.841], [4.571, 6.675, 5.22], [6.017, 2.934, 5.983], [1.333, 4.062, 6.224], [7.006, 1.362, 11.111], [1.756, 7.83, 11.346], [7.324, 5.438, 12.209], [3.474, 9.809, 11.063], [9.097, 10.41, 7.199], [0.465, 3.587, 11.566], [2.568, 8.235, 5.239], [3.461, 2.046, 11.174], [8.727, 3.839, 6.868], [-0.005, 9.77, 11.714], [7.043, 1.26, 9.482], [7.56, 3.459, 5.778], [8.837, 5.812, 11.635], [10.188, 4.301, 6.231], [7.017, 2.885, 11.628], [1.618, 2.688, 5.389], [0.97, 7.788, 8.592], [1.415, 6.235, 8.806], [9.843, 0.676, 11.225], [4.386, 8.223, 7.316], [0.078, 2.017, 11.788], [6.209, 0.022, 7.235], [9.853, 0.746, 9.616], [0.701, 8.116, 7.057], [10.209, 9.089, 5.039], [0.556, 3.96, 9.983], [3.354, 3.659, 11.376], [6.171, 10.5, 5.605], [0.667, 1.459, 7.495], [8.566, 5.976, 10.04], [4.766, 4.254, 11.965], [4.102, 7.421, 9.846], [5.818, 1.536, 5.144], [7.659, 10.104, 5.029], [1.819, 3.884, 7.746], [4.148, 8.184, 5.693], [5.887, 1.155, 8.345], [1.2, 8.951, 5.753], [4.926, 4.071, 5.591], [9.696, 1.158, 8.085], [5.078, 9.391, 5.104], [9.802, 4.581, 12.113], [6.33, 4.339, 11.474], [1.77, 10.483, 5.765], [5.759, 2.565, 7.554], [0.122, 6.366, 21.066], [3.717, 3.038, 25.999], [-0.284, 10.041, 24.411], [7.393, 6.427, 21.335], [1.927, 5.691, 17.758], [5.164, 10.214, 22.284], [6.383, 8.288, 24.896], [3.566, 8.644, 18.392], [3.719, 6.536, 25.998], [2.574, 1.288, 26.421], [0.976, 1.255, 22.805], [5.016, 8.286, 26.369], [6.213, 4.541, 22.77], [-0.281, 6.54, 24.41], [4.967, 10.04, 24.412], [7.282, 1.166, 18.07], [-0.236, 4.788, 26.366], [7.493, 3.038, 24.607], [7.495, 6.538, 24.606], [2.0, 6.576, 22.125], [2.241, 7.103, 20.11], [8.903, 8.496, 22.292], [2.244, 0.821, 18.893], [5.407, 6.532, 22.214], [1.082, 4.858, 22.863], [5.217, 7.289, 20.185], [7.823, 4.788, 26.418], [9.193, 6.572, 22.38], [4.964, 3.039, 24.412], [2.575, 8.289, 26.42], [6.438, 3.178, 14.373], [7.728, 3.544, 16.94], [-0.286, 3.037, 24.408], [8.968, 3.037, 25.995], [2.572, 4.788, 26.423], [3.844, 2.25, 14.391], [5.014, 4.787, 26.368], [8.971, 10.037, 25.999], [0.74, 8.161, 17.786], [8.968, 6.537, 25.996], [-0.233, 1.289, 26.368], [7.489, 2.928, 21.857], [1.132, 4.788, 24.895], [2.245, 10.039, 24.608], [2.184, 0.961, 21.037], [4.967, 6.537, 24.411], [6.505, 10.472, 20.618], [-0.324, 4.689, 18.787], [8.998, 4.272, 22.174], [7.825, 1.29, 26.423], [3.719, 10.038, 25.997], [6.382, 1.288, 24.897], [6.09, 8.4, 22.814], [-0.555, 10.174, 22.294], [6.156, 3.407, 18.605], [9.195, 7.976, 15.801], [2.242, 3.039, 24.61], [2.246, 6.537, 24.609], [4.282, 3.236, 22.247], [5.015, 1.29, 26.37], [1.131, 1.287, 24.894], [0.386, 6.552, 19.036], [5.19, 2.782, 16.924], [7.494, 10.038, 24.615], [1.134, 8.288, 24.894], [6.278, 1.392, 22.786], [7.825, 8.285, 26.422], [-0.234, 8.289, 26.367], [6.381, 4.788, 24.894], [1.35, 7.976, 15.045], [7.172, 6.906, 19.382], [0.23, 3.115, 22.258], [-0.585, 2.105, 17.7], [3.765, 5.233, 22.162], [8.701, 1.599, 15.133], [9.028, 7.217, 19.054], [0.224, 8.621, 16.107], [3.656, 8.156, 20.228], [3.69, 7.812, 22.092], [9.72, 3.091, 19.181], [6.699, 5.249, 18.578], [2.427, 2.995, 21.448], [3.772, 9.905, 20.658], [4.935, 11.103, 18.414], [3.451, 10.39, 18.036], [3.075, 4.456, 17.33], [2.21, 3.015, 17.031], [3.751, 1.159, 22.401], [8.966, 10.117, 19.537], [8.028, 2.993, 19.797], [10.045, 3.934, 15.426], [5.326, 2.196, 15.178], [9.108, 2.8, 16.206], [4.174, 4.175, 18.747], [5.895, 0.598, 15.232], [1.027, 8.122, 22.88], [5.626, 3.016, 20.671], [0.819, 10.046, 20.946], [6.836, 8.816, 18.381], [7.359, 10.315, 19.104], [3.18, 10.539, 16.405], [0.269, 2.385, 20.359], [8.954, 1.52, 22.168], [0.198, 10.31, 16.0], [3.894, 4.937, 15.945]]}, "run_times": ["melt and quench of 2 cells with the learned potential PET-MAD, 64 runs (177 atoms): 2,318 to 9,558 s each on 4 vCPUs (AMD EPYC, Intel Xeon).", "r²SCAN relaxation, 124 runs (177 atoms): 171 to 2,116 s each on 16 vCPUs (AMD EPYC, Intel Xeon).", "HSE06 single point, 3 runs (177 atoms): 938 to 993 s each on 16 vCPUs (AMD EPYC)."]}